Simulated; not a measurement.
{"formula": "KYSiSe4", "space_group": "P2_1", "property": "relaxed structure and formation energy", "method": {"name": "r²SCAN+rVV10", "program": "dft"}, "notes": ["A learned potential took the relaxation's first steps, and DFT finished it. No distortion of lower symmetry was looked for, except any that an order of spins or orbitals brings, so the crystal may be unstable against one.", "The hull is built from a list of measured and predicted phases of these elements, in the same method. Most of those were relaxed by a learned potential and then loosely by DFT, which in a few left the potential's cell as it was.", "In our tests the cohesive energies of 22 transition metals missed by 0.4 eV per atom on average, and a compound carries its elements' errors in proportion.", "A label such as Se1 counts that element's sites, in the structure's order.", "The formation energy is relative to bcc K, hcp Y (ferromagnetic in r²SCAN+rVV10, unlike the real metal; the moments lower that metal by about 40 meV per Y atom), diamond Si and trigonal Se.", "Our list of phases has no other structure of this formula, so none was compared.", "The gap in r²SCAN+rVV10 is typically 20 to 30% too narrow, by our tests."], "structure": {"cell": {"a": 6.638, "b": 6.911, "c": 8.797, "beta": 108}, "sites": [["K", "2a", 0.245, 0, 0.4382], ["Y", "2a", 0.2679, 0.9886, 0.948], ["Si", "2a", 0.282, 0.5256, 0.1781], ["Se", "2a", 0.0741, 0.5817, 0.9241], ["Se", "2a", 0.0845, 0.526, 0.3438], ["Se", "2a", 0.469, 0.263, 0.7733], ["Se", "2a", 0.4864, 0.2552, 0.2097]], "relaxed_in": "r²SCAN+rVV10", "before_relaxation": {"source": "a calculated one from the Open Quantum Materials Database", "space_group": "P2_1", "cell": {"a": 6.715, "b": 6.972, "c": 9.062, "beta": 107.84}, "sites": [["K", "2a", 0.2377, 0, 0.4366], ["Y", "2a", 0.2687, 0.9819, 0.9502], ["Si", "2a", 0.281, 0.519, 0.1743], ["Se", "2a", 0.0735, 0.5814, 0.9273], ["Se", "2a", 0.0809, 0.52, 0.3349], ["Se", "2a", 0.4687, 0.2555, 0.7775], ["Se", "2a", 0.4855, 0.2482, 0.205]]}}, "values": {"formation_energy_eV_per_atom": -1.428, "energy_above_hull_meV_per_atom": 0, "cohesive_energy_eV_per_atom": 4.41, "band_gap_eV": 2.6, "gap_is_direct": false, "least_direct_gap_eV": 2.63, "density_g_per_cm3": 4.08, "volume_Å3_per_atom": 27.41, "magnetic_order": "none", "dimensions_of_bonding": 3, "is_polar": true, "nearest_neighbours_Å": {"Si–Se": 2.24, "Y–Se": 2.9, "K–Se": 3.28}, "neighbours": {"K": "8 Se at 3.28 to 3.81 Å [1 more Se at 4.27 Å]", "Y": "7 Se at 2.90 to 3.07 Å", "Si": "4 Se (1 at 2.24, 2 at 2.27 and 1 at 2.28 Å) [SiSe₄ tetrahedron, angles 101 to 115°]", "Se1": "1 Si at 2.27 Å, 2 Y at 2.90 and 3.07 Å and 1 K at 3.28 Å", "Se2": "1 Si at 2.24 Å, 1 Y at 2.90 Å and 3 K (1 at 3.33, 1 at 3.47 and 1 at 3.81 Å)", "Se3 and Se4": "1 Si at 2.27 to 2.28 Å, 2 Y at 2.93 to 3.00 Å and 2 K at 3.39 to 3.50 Å"}, "shortest_distances_of_other_pairs_Å": {"Y–Si": 3.48, "K–Si": 3.84}, "lowest_mixture_of_other_formulas": [{"formula": "K2Si2Se5", "space_group": "P2_1/c", "share_of_atoms": 0.643, "formation_energy_eV_per_atom": -0.95, "structure_is_by_analogy": true}, {"formula": "Y2Se3", "space_group": "Fddd", "share_of_atoms": 0.357, "formation_energy_eV_per_atom": -2.192, "structure_is_from": "the Materials Project"}], "energy_above_that_mixture_meV_per_atom": -35}, "notes_on_the_results": {"notes": ["Through its 7 Se, Y shares edges with 2 Y and 3 Si, and corners with 2 Y and 1 Si. Through its 4 Se, Si shares edges with 3 Y, and a corner with 1 Y. That count leaves out K.", "The relaxed crystal is itself among the listed phases, one built by analogy with a form of KPrSiSe₄.", "No moments survive from a start with parallel spins.", "The band gap is indirect, from Γ to a point near k = (0.47, 0, −0.2). The least direct gap lies at the zone-boundary point k = (0.5, 0, −0.5). Here k is in the reciprocal axes of the conventional cell."], "on_the_method": {"known_error": "On compounds with a large volume per atom in our tests, it missed measured formation enthalpies by 0.06 eV per atom and volumes by 1.7% on average. Its competing phases and elements may have used any of our builds. Put on one zero, their energies agreed within 0.13 meV per atom in nine of ten, but about one magnetic run in fifty ended in another state."}}, "run_times": {"relaxation_and_ground_state": ["The learned potential PET-MAD, first guess at the structure, which DFT may not use (14 atoms): 10 s on 4 vCPUs (AMD EPYC).", "r²SCAN+rVV10 single point (14 atoms, 24 k-points, spin-polarised): 32 s on 4 vCPUs (Intel Xeon).", "r²SCAN+rVV10 single point (14 atoms, 96 k-points): 11 s on 16 vCPUs (AMD EPYC).", "r²SCAN+rVV10 relaxation (14 atoms, 24 k-points, 7 steps): 10 s on 16 vCPUs (AMD EPYC).", "r²SCAN+rVV10 single point with band energies, 2 runs (14 atoms, 24 k-points): 11 s (bands at 38 k-points) and 18 s (bands at 84 k-points) on 16 vCPUs (AMD EPYC).", "Together these used 16 vCPU-minutes."]}}